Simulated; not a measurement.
{"what": "Modifying a surface, as before an etch: O replaced by 2 F, on α-quartz SiO₂(0001) with 9.7 F per nm²", "coverage": "2 exchanges in the cell, which is 1.4 per nm², or 2/7 for each (1×1) cell of the unreconstructed face", "series": "The coverage changes, through 1, 2, 3, 4 and 6 in the cell.", "method": "Plane-wave PAW DFT in our DFT code, with a smooth cutoff centred on 570 eV, a Γ-centred 2×2 mesh, a dipole correction, and Gaussian smearing of 0.02 eV, extrapolated to zero. Slabs and gases were relaxed in r²SCAN+rVV10. RPBE, rev-vdW-DF2 and HSE06 are single points on the r²SCAN+rVV10 structures and lattice, and of those only rev-vdW-DF2 has dispersion. The cell keeps the untreated lattice, so a modified layer can be strained. Energies have no zero-point, thermal or spin–orbit terms, and none is a barrier. Each slab's energy had a search for lower electronic states, spin-polarised ones included (a lighter one in HSE06). Each gas is the lowest of a few shapes, in each functional's own lowest spin, which needn't be the measured ground state.", "starting_surface": "F₁₄H₁₄O₇₀Si₃₅, over 143.6 Å². The slab was cut from the bulk crystal, with five planes of Si. Its lowest layers are held at the bulk's places, and their cut bonds are capped with OH. Its top was annealed with the learned potential PET-MAD-S 1.6, and r²SCAN+rVV10 then chose among several forms. Its highest filled level lies at its back.", "search": "Basin hopping with short anneals, on the learned potentials PET-MAD-XS and PET-MAD-S (1.6), which have no spin, tried 4,232 structures, with the added atoms on the surface, in its bonds and beneath it. From the lowest, 200 more were tried on another learned potential. The surface's own atoms could move, but none was added or lost beyond the exchange, which fixes only the net composition. A structure didn't count if a molecule had come off, if two like added atoms had bonded, if one lay among the held atoms, or if it stood over 6 Å above the starting top. DFT calculated 20 of them and relaxed 17, with PET-MAD-S choosing the optimiser's steps. The lowest in this cell needn't be the real surface's form, nor one that it can reach.", "known_errors": "This surface's values haven't been checked against measurements. On elemental metals, r²SCAN+rVV10 overbound 14 measured adatoms by a mean 12% of their bonds (0.41 eV), and RPBE erred by 5%. Against nine measured enthalpies of reactions among main-group gases, the bare electronic energies were off by a mean 2% (0.16 eV) in r²SCAN+rVV10, 8% in RPBE, 5% in rev-vdW-DF2 and 2% in HSE06. Against four of tungsten's fluorides, which also lack spin–orbit coupling, r²SCAN+rVV10 overbound by a mean 7% (0.9 eV). Removal energies haven't been checked against measurements, and aren't etch rates. They can jump by several eV between coverages, with how well the hole heals. Of about 1,600 whose remaining atoms another calculation also reached, a fifth were over 10% lower with the rest in its lowest known form. RPBE's removal energies can be far below the others'. In one test each on Si, TiN and HfO₂, relaxing the slabs in RPBE at its own volume raised them by 1, 5 and 19% (up to 0.65 eV), which closed under a fifth of that difference. A second search, twice as hard and from another seed, ended over 0.05 eV a cell above or below the first in 3 of 78 plain overlayers, and in 33 of 76 rebuilt layers. Those 33 differed by a median 3% of the mean reaction energy (0.04 eV), and four by over 10%. On the same structures and one k-point, VASP differed from our DFT code by a mean 0.7% in both 173 reaction energies (0.01 eV) and 100 removal energies (0.03 eV). Lower structures can still have been missed. A rebuilt layer's shift of levels depends on the structure that its search ended in, which all the methods share. In 76 such layers a second search moved it by a mean 22% (0.24 eV) in r²SCAN+rVV10, and by up to 2 eV, with a change of sign. It moved 78 plain overlayers' shifts by a mean 4%, and seven of those by 0.05 to 0.5 eV.", "lowest_structure_in_r²SCAN+rVV10": "Back bonds broken in the cell, besides those of the atoms that were exchanged: 0. Added atoms that lie beneath a neighbour: 0. Added atoms that lie within the surface, under atoms that they aren't bonded to: 2. Atoms other than H, N, O, S and halogens that lie over 1.2 Å from the starting places that they best match: 1 Si (up to 1.3 Å).", "reaction_energies_eV (negative is downhill)": [{"reaction": "O(surface) + 2 HF(g) → 2 F(surface) + H₂O(g)", "mean_from_the_starting_surface": {"r²SCAN+rVV10": -0.81, "RPBE": -0.62, "rev-vdW-DF2": -0.68, "HSE06": -0.65}, "methods_on_its_sign": "they agree", "mean_from_1_to_2_in_the_cell": {"r²SCAN+rVV10": -0.84, "RPBE": -0.67, "rev-vdW-DF2": -0.72, "HSE06": -0.69}}, {"reaction": "O(surface) + F₂(g) → 2 F(surface) + 1/2 O₂(g)", "mean_from_the_starting_surface": {"r²SCAN+rVV10": -3.95, "RPBE": -3.66, "rev-vdW-DF2": -3.68, "HSE06": -3.85}, "methods_on_its_sign": "they agree"}], "taking_off_an_atom": {"about": "The energy to take one atom of the surface into the gas, alone or with ligands from within 5 Å. PET-MAD-S ranked up to 12 unlike atoms that have enough within that reach, mostly with only their own and the nearest others, and DFT relaxed what the easiest of those left behind. That had no further search, so each value is an upper bound on its reaction's energy in this cell. A lone atom was taken from a modified site. Bonds and moves are net changes, since a like atom can drop into the hole. Only these products were tried.", "from_this_surface": [{"leaves_as": "SiF₄(g)", "its_unpaired_electrons_in_r²SCAN+rVV10": 0, "energy_eV": {"r²SCAN+rVV10": 2.06, "RPBE": 0.87, "rev-vdW-DF2": 1.69, "HSE06": 1.46}, "methods_on_the_sign": "they agree", "bonds_cut": {"Si–O": 1, "Si–F": 1}, "net_bonds_gained_by_the_rest": {"Si–O": 1}, "its_ligands": "It had 3 of its 4 ligands, and took 1 from other atoms.", "atoms_tried": 7, "largest_move_of_the_rest_Å": 2.61}]}, "the_modified_layer": {"about": "All in r²SCAN+rVV10, as means over each group. For the surface's own atoms, two numbers are the values before and after the modification. Bonds are judged by distance. A back bond joins two of the starting surface's atoms, other than H and terminal groups, and counts as broken once it's 25% longer or another atom has gone into it. ICOHP (more negative for a stronger covalent bond, and not a bond energy) and the bond order ICOBI come from our DFT code's own, still provisional projection, and compare only between bonds of the same elements. Bader's charges are left out where their basins are in doubt. Löwdin's depend on the projection, and show only trends.", "added_atoms": [{"atoms": "4 F, bonded to 1 Si", "height_over_those_Å": 0.81, "Bader_charge_e": -0.86, "Löwdin_charge_e": -0.46, "F–Si": {"length_Å": 1.569, "ICOHP_eV": -9.19, "ICOBI": 0.68}}], "lowest_and_highest_added_atom_over_the_starting_top_Å": [-2.74, 0.77], "mean_distance_to_the_nearest_like_added_atom_Å": {"F": 4.41}, "the_surface's_atoms": [{"atoms": "4 Si, bonded to 1 F of the added atoms", "rise_Å": 0.4, "Bader_charge_e": [3.37, 3.38], "change_of_Löwdin_charge_e": 0.07, "back_bonds_an_atom": {"before": 3.0, "kept": 2.0, "lost_in_the_exchange": 1.0}, "kept_back_bonds": {"to": "O", "length_Å": [1.61, 1.602], "ICOHP_eV": [-9.15, -9.28], "ICOBI": [0.76, 0.771]}}], "broken_back_bonds_in_the_cell": 0}, "levels_eV": {"about": "The edges are the highest filled and lowest empty levels on the mesh, from the vacuum over the top face. The whole slab's are often states of its untreated back, so the upper half's take only levels with a third or more of their weight above about the starting slab's middle, and can jump by 1 eV or more as a level crosses that share. They are a thin slab's, which may be surface states, and aren't the bulk's ionisation energy or electron affinity.", "edges": {"r²SCAN+rVV10": {"before": {"whole_slab": [-9.33, -2.79], "upper_half": [-9.57, -2.05]}, "after": {"whole_slab": [-9.35, -2.8], "upper_half": [-9.59, -2.06]}}, "HSE06": {"before": {"whole_slab": [-10.29, -2.57], "upper_half": [-10.51, -1.88]}, "after": {"whole_slab": [-10.31, -2.58], "upper_half": [-10.53, -1.88]}}}, "rise_of_the_vacuum_level_over_the_held_atoms'_potential": {"r²SCAN+rVV10": 0.01, "RPBE": 0.01, "rev-vdW-DF2": 0.01, "HSE06": 0.01}}, "other_structures": {"others_that_r²SCAN+rVV10_relaxed_to_within_0.01_to_0.2_eV_a_cell": 3, "some_with_other_sites_or_bonds (which needn't be the next lowest)": [{"r²SCAN+rVV10_energy_above_this_one_eV_a_cell": 0.11, "added_atoms": "4 F bonded to 1 Si. Broken bonds of the surface's own: 1. New ones: 1."}]}, "structure": {"about": "Relaxed in r²SCAN+rVV10, in Cartesian Å, and without its 63 deepest atoms.", "cell": [[12.878, 0.0, 0.0], [-6.439, 11.153, 0.0], [0.0, 0.0, 29.0]], "added": ["F 8.04 3.05 12.30", "F -1.38 6.07 12.26", "F 5.06 2.15 8.95", "F 8.72 5.44 8.79"], "others": ["F -4.51 10.86 11.52", "F 10.20 1.30 11.51", "F 0.96 4.47 11.50", "F 4.63 7.68 11.50", "F 5.64 2.97 11.49", "F 0.02 9.33 11.48", "F 9.12 6.07 11.39", "Si 7.12 2.62 11.11", "Si -2.28 5.67 11.05", "F 7.22 1.07 10.90", "F -2.22 4.11 10.85", "F 1.22 7.25 10.67", "F 5.89 5.66 10.66", "F -3.23 8.87 10.65", "F 4.97 10.41 10.64", "F 2.17 2.44 10.61", "Si -3.85 10.26 10.24", "Si 5.30 7.05 10.24", "Si 10.84 0.66 10.23", "Si 0.68 8.66 10.23", "Si 1.61 3.85 10.22", "O 7.61 3.34 9.77", "O -1.73 6.36 9.72", "O 3.77 0.05 9.70", "O 6.49 7.97 9.70", "O 1.91 9.54 9.70", "O 2.81 4.76 9.69", "O -0.84 1.57 9.69", "O -4.96 10.07 9.09", "O 9.72 0.52 9.09", "O 4.20 6.88 9.07", "O 0.49 3.71 9.06", "O -0.41 8.51 9.06", "Si -1.40 7.34 8.50", "Si 6.90 8.95 8.49", "Si 2.29 10.54 8.49", "Si 3.19 5.76 8.48", "Si -0.49 2.58 8.48", "Si 4.11 0.99 8.45", "Si 7.80 4.21 8.45", "O 6.42 4.81 7.89", "O -2.71 8.03 7.88", "O -1.82 3.26 7.88", "O 1.88 6.47 7.87", "O 7.42 0.08 7.87", "O 5.60 9.67 7.86", "O 2.79 1.67 7.85", "O 3.04 9.71 7.32", "O -0.67 6.51 7.32", "O 7.62 8.11 7.31", "O 4.86 0.16 7.30", "O 8.51 3.33 7.30", "O 0.24 1.76 7.28", "O 3.89 4.93 7.28", "Si -3.79 7.85 6.70", "Si 0.79 6.26 6.69", "Si 4.50 9.45 6.69", "Si -0.11 11.04 6.69", "Si 9.99 3.07 6.69", "Si 5.36 4.65 6.68", "Si 1.70 1.48 6.67", "O 4.54 7.95 6.09", "O 0.85 4.76 6.09", "O -0.07 9.55 6.08", "O 10.04 1.58 6.08", "O -4.68 11.13 6.08", "O 9.12 6.36 6.07", "O 5.42 3.16 6.07"]}, "run_times": ["r²SCAN+rVV10 relaxation of the starting surface in our DFT code, with other functionals' single points (133 atoms): 378 s on 16 vCPUs (AMD EPYC).", "r²SCAN+rVV10 relaxations of a gas in our DFT code, with other functionals' single points, 5 runs (2 to 5 atoms): 69 to 1,851 s each on 8 vCPUs (AMD EPYC).", "relaxations with the treatment undone, on the learned potential PET-MAD-S (1.6): 195 s on 16 vCPUs (Intel Xeon).", "HSE06 single points in our DFT code, from r²SCAN+rVV10's states (133 atoms): 1,009 s on 32 vCPUs (AMD EPYC 9755).", "basin hopping on the learned potentials PET-MAD-XS and PET-MAD-S (1.6), 2 runs (135 atoms): 1,968 to 2,179 s each on 16 vCPUs (AMD EPYC).", "random changes to structures, with no calculation: 9 s on 4 vCPUs (AMD EPYC).", "relaxations with a learned potential, and not DFT (135 atoms): 28 s on one shared H100.", "r²SCAN+rVV10 relaxations of a coverage's candidates in our DFT code, with other functionals' single points (135 atoms): 4,270 s on 16 vCPUs (Intel Xeon).", "r²SCAN+rVV10 relaxations of the surfaces that products leave behind, in our DFT code, with other functionals' single points (130 atoms): 839 s on 16 vCPUs (Intel Xeon).", "HSE06 single points in our DFT code, from r²SCAN+rVV10's states (135 atoms): 60 s on one H100."]}